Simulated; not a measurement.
{"formula": "Zr8FeRh3", "space_group": "C222", "property": "electric field gradients and quadrupole couplings", "method": {"name": "r²SCAN", "program": "dft", "known_error": "In our tests on 74 crystals, none a known magnet or with a U, 83 quadrupole couplings lay typically 10% from the measured ones, but small ones can be far off, and in four salts with nearly degenerate d orbitals Fe's Mössbauer splittings were mostly 1.6 to 3 times too large."}, "notes": ["The gradients are for atoms at rest. Vzz is the tensor's principal value of largest size. A coupling is the size of eQVzz/h, for the isotope's tabulated quadrupole moment Q (Stone, IAEA, INDC(NDS)-0833, 2021). A site's number counts its element's sites in the structure's order.", "The gradients are those of the magnetic state, whose order, uneven filling of the orbitals or slight distortion can give a site a gradient or an asymmetry that the structure's symmetry forbids. Where it makes a site's atoms differ, the largest is given. An NQR line leaves out the hyperfine field of that order, which would split it.", "The remaining notes are on the crystal's structure and ground state.", "r²SCAN puts the magnetic metals Cr, Fe and Co too low in energy beside many of their compounds, so one that has been made can seem unstable, most of all where that element is among its competing phases.", "r²SCAN can give a metal moments that are too large, or that the real one lacks, and can choose the wrong order."], "caution": "Some of these results are doubtful; see the notes after them.", "structure": {"cell": {"a": 5.547, "b": 9.161, "c": 9.299}, "sites": [["Zr", "4k", 0.25, 0.25, 0.0867], ["Zr", "4k", 0.25, 0.25, 0.4147], ["Zr", "8l", 0.249, 0.0826, 0.7507], ["Fe", "2a", 0, 0, 0], ["Rh", "2b", 0, 0.5, 0], ["Rh", "2c", 0.5, 0, 0.5], ["Rh", "2d", 0, 0, 0.5]], "relaxed_in": "r²SCAN", "starting_structure": "a calculated one, made by putting other elements into a structure from the Materials Project or the Crystallography Open Database and relaxing it with the learned potential PET-OMat"}, "values": {"sites": {"Zr1": {"Vzz_1e21_V_per_m2": 6.71, "asymmetry": 0.95, "Vzz_axis": "along c (towards a neighbouring Zr)", "isotope": "91Zr", "quadrupole_coupling_size_MHz": 28.6, "highest_NQR_line_MHz": 7.61}, "Zr2": {"Vzz_1e21_V_per_m2": 8.55, "asymmetry": 0.99, "isotope": "91Zr", "quadrupole_coupling_size_MHz": 36.4, "highest_NQR_line_MHz": 9.65}, "Zr3": {"Vzz_1e21_V_per_m2": 8.29, "asymmetry": 0.89, "Vzz_axis": "along b (towards a neighbouring Zr)", "isotope": "91Zr", "quadrupole_coupling_size_MHz": 35.3, "highest_NQR_line_MHz": 9.5}, "Fe": {"Vzz_1e21_V_per_m2": 1.11, "asymmetry": 0.74}, "Rh1": {"Vzz_1e21_V_per_m2": -7.73, "asymmetry": 0.14}, "Rh2": {"Vzz_1e21_V_per_m2": -9.72, "asymmetry": 0.18}, "Rh3": {"Vzz_1e21_V_per_m2": -9.36, "asymmetry": 0.26}}}, "ground_state": {"method": "r²SCAN", "program": "dft", "energy_above_hull_meV_per_atom": 37, "magnetic_order": "ferromagnetic", "kind_of_order_is_decided_in_this_method": false}, "notes_on_the_results": {"notes": ["At Fe, Rh1, Rh2 and Rh3, a coarser mesh of k-points may change the gradient by up to a quarter, or by 0.04 × 10²¹ V/m² where it is small.", "Where the asymmetry is near 1, Vzz's sign and axis say little.", "The remaining notes are on the crystal's structure and ground state.", "The magnetic order is undecided, since the lowest states are too close to rank with confidence."]}, "run_times": {"this_property": ["r²SCAN single point with electric field gradients, 2 runs (12 atoms, spin-polarised): 90 s (384 k-points) and 3.7 min (864 k-points) on 16 vCPUs (AMD EPYC)."]}}